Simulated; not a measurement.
{"formula": "Zr8MnGa2", "space_group": "Immm", "property": "Bader charges", "method": {"name": "r²SCAN, with Bader's analysis of the density", "program": "our DFT code", "known_error": "In our tests on over 100 crystals, our DFT code's and VASP's mean charges of an element differed by 0.01 e in the median, and by about 0.3 e at most, in perchlorates, where our DFT code's match a calculation with all the electrons."}, "notes": ["Sites are numbered by element in the order of the structure's list, and are given only where an element's atoms differ by 0.05 e or more.", "A Bader charge is not an oxidation state: in a salt it's usually smaller, and in an alloy it also counts how the atoms share the space.", "Our own script averages the atoms' charges, and gives any maximum of the density on a bond between two like atoms of a non-metal or metalloid to those atoms.", "Electrons between the atoms, as in an electride, count as an atom's unless the density has a maximum there.", "The remaining notes are on the crystal's structure and ground state.", "r²SCAN can give a metal moments that are too large, or that the real one lacks, and can choose the wrong order."], "caution": "The crystal's structure or ground state is in some doubt; see the notes after the results.", "structure": {"cell": {"a": 4.968, "b": 6.459, "c": 14.024}, "sites": [["Zr", "4g", 0, 0.2585, 0], ["Zr", "4i", 0, 0, 0.1833], ["Zr", "8l", 0, 0.2337, 0.3675], ["Mn", "2b", 0, 0.5, 0.5], ["Ga", "4j", 0.5, 0, 0.3133]], "relaxed_in": "r²SCAN", "starting_structure": "a calculated one from the Alexandria database"}, "values": {"mean_charges_e": {"Zr": 0.62, "Mn": -1.74, "Ga": -1.59}, "charges_of_unlike_sites_e": {"Zr1": 0.63, "Zr2": 0.55, "Zr3": 0.65}, "mean_basin_volumes_Å3": {"Zr": 19.1, "Mn": 21.8, "Ga": 25.0}}, "ground_state": {"method": "r²SCAN", "program": "our DFT code", "energy_above_hull_meV_per_atom": 143, "magnetic_order": "antiferromagnetic"}, "notes_on_the_results": {"notes": ["The remaining notes are on the crystal's structure and ground state.", "In its magnetic order, a distortion shifts atoms by up to 0.05 Å, which is averaged out in the structure that is given."]}, "run_times": {"this_property": ["Our DFT code, r²SCAN single point with Bader charges (22 atoms, 240 k-points, spin-polarised): 2.3 min on 16 vCPUs (AMD EPYC)."]}}